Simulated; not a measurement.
{"material": "amorphous Si₉₁B₉ oxynitride with 71% N", "family": "silicate glasses and oxynitrides", "design": {"base": "Si", "second": "B", "second_percent": 9, "third": null, "third_percent": 0, "fourth": null, "fourth_percent": 0, "nitrogen": 71}, "nominal_atomic_percent": {"B": 3.68, "N": 41.94, "O": 17.13, "Si": 37.25}, "method": "The learned potential PET-MAD-S 1.6 cooled 6 melts of about 99 atoms (starting temperature 3700 to 4400 K) at 100 to 120 K/ps, with its pressure corrected to DFT's, to 45% of their starting temperature, and then to 300 K in a few ps. r²SCAN+rVV10 then relaxed each glass's atoms and volume at 0 K. Springs kept the hot anions from pairing. So fast a quench leaves more disorder than a real glass has, and the composition may really crystallise or unmix. VASP then calculated the cells in r²SCAN+rVV10 at one k-point, without spin. A learned potential proposes how the ions follow a strain or a field, and directions in which it slides are pinned. That can leave one cell's modulus a fifth too high. The moduli are Voigt's averages, an upper bound. Neighbours are counted within 1.32 times the cation's usual distance to its three nearest anions, and their means are over the cations. The mean bond length averages each kind of bond's median. The formation energy is from the elements' crystals and molecules, with no correction. The electrons' responses are plain r²SCAN's. The spectrum is of independent electrons on a finer mesh, with the empty bands raised by HSE06's shift. Tauc's line is fitted where α is 30,000 to 200,000 per cm, and no gap is given where it ends well below the cells' lowest transitions. The index is at 633 nm, from ε∞ in a finite field, with that spectrum's dispersion.", "check_against_measurements": {"summary": "Against measurements on dense films and bulk glasses of oxides and oxynitrides, this method's mean error, and its root-mean-square error in a change, were: density 1% low and 5% (45 cases); Young's modulus 18% low and 21% (29 cases); index 1% high and 3% (34 cases); dielectric constant κ 3% low and 37% (76 cases); Tauc gap 13% low and 23% (31 cases, and 1 with no value). Over amorphous materials of all sorts, they were 1% high and 2% for 50 bond lengths, and 1% high and 13% for 53 coordination numbers. No formation energy or thermal conductivity was compared.", "properties": {"density": {"bar": "met", "least_change_taken_as_resolved": "12%"}, "Young's modulus": {"bar": "missed, with an error in a change of 21% (23% among films), against a bar of 11% and 64% for predicting no change", "least_change_taken_as_resolved": "26%"}, "refractive index": {"bar": "missed, with an error in a change of 4.1% among films, against a bar of 3.5% and 19% for predicting no change", "least_change_taken_as_resolved": "7%"}, "dielectric constant κ": {"bar": "missed, with an error in a change of 37% (45% among films), against a bar of 15% and 90% for predicting no change", "least_change_taken_as_resolved": "57%"}, "Tauc gap": {"bar": "missed, with an error in a change of 23%, against a bar of 9% and 39% for predicting no change", "least_change_taken_as_resolved": "26%"}, "mean bond length": {"bar": "missed, with an error in a change of 2.7% among films, against a bar of 2% and 22% for predicting no change", "least_change_taken_as_resolved": "4%"}, "mean coordination number": {"bar": "missed, with an error in a change of 13% (15% among films), against a bar of 10% and 69% for predicting no change", "least_change_taken_as_resolved": "17%"}}}, "caution": "Some of these results are doubtful; see the notes after them.", "density_g_per_cm3": {"mean": 2.857, "standard_error": 0.051, "cells": 6}, "youngs_modulus_gpa": {"mean": 204.392, "standard_error": 8.867, "cells": 6}, "refractive_index": {"mean": 1.902, "standard_error": 0.02, "cells": 4}, "static_dielectric_constant": {"mean": 7.31, "standard_error": 0.206, "cells": 4}, "tauc_gap_ev": {"mean": 4.785, "standard_error": 0.135, "cells": 4}, "mean_coordination": {"mean": 3.93, "standard_error": 0.012, "cells": 6}, "mean_bond_length_angstrom": {"mean": 1.698, "standard_error": 0.001, "cells": 6}, "formation_energy_ev_per_atom": {"mean": -1.505, "standard_error": 0.007, "cells": 6}, "neighbours": {"B": {"N": {"number": 2.5, "median_distance_angstrom": 1.469}, "O": {"number": 0.545, "median_distance_angstrom": 1.409}}, "N": {"B": {"number": 0.22, "median_distance_angstrom": 1.469}, "Si": {"number": 2.768, "median_distance_angstrom": 1.74}}, "O": {"B": {"number": 0.118, "median_distance_angstrom": 1.409}, "Si": {"number": 1.961, "median_distance_angstrom": 1.634}}, "Si": {"N": {"number": 3.117, "median_distance_angstrom": 1.74}, "O": {"number": 0.901, "median_distance_angstrom": 1.634}}}, "spectrum": {"note": "Near and below the gap it includes the defect states that so fast a quench leaves.", "photon_energy_ev": [3.8, 4.3, 4.8, 5.3, 5.8, 6.3, 6.8, 7.3, 7.8], "epsilon_2": [0.0, 0.016, 0.053, 0.16, 0.365, 0.74, 1.165, 1.569, 2.157]}, "notes_on_the_results": {"known_limit": "Over the 6 cells of amorphous Si₉₁B₉ oxynitride with 71% N, 3 of the 22 B atoms have only two neighbours. The learned potential's fast quench often leaves such atoms, so boron's coordination here, and the properties that depend on it, needn't be a real glass's.", "remarks": ["HSE06's highest filled and lowest empty levels at Γ, which may be a defect's, lie 4.11, 4.80, 4.67, 4.23 eV apart in the cells. It puts the six levels on each side of the gap 0.94 eV further apart, on average, than r²SCAN does.", "Tauc's line is fitted to the cells' mean r²SCAN spectrum of independent electrons, raised by that much, where α is 30,000 to 200,000 cm⁻¹. α first reaches 10,000 cm⁻¹ at 5.00 eV and 100,000 cm⁻¹ at 6.30 eV.", "The cells' own indices are 1.865, 1.873, 1.949, 1.920, and those cells' mean density is 2.906 g/cm³."]}, "run_times": ["melt and quench on the learned potential PET-MAD-S 1.6 (with VASP's single points, to correct its pressure), 6 runs (98 to 100 atoms): 4,266 to 7,765 s each on 4 vCPUs (AMD EPYC).", "r²SCAN+rVV10 relaxation in VASP, 6 runs (98 to 100 atoms): 158 to 350 s each on 16 vCPUs (AMD EPYC).", "r²SCAN response to a field in VASP, 4 runs (98 to 100 atoms): 655 to 765 s each on 16 vCPUs (AMD EPYC).", "r²SCAN+rVV10 force constants in VASP, 4 runs (98 to 100 atoms): 368 to 587 s each on 16 vCPUs (AMD EPYC, Intel Xeon).", "r²SCAN+rVV10 elastic constants in VASP, 6 runs (98 to 100 atoms): 485 to 1,038 s each on 16 vCPUs (AMD EPYC, Intel Xeon).", "HSE06 levels in VASP, 4 runs (98 to 100 atoms): 64 to 117 s each on 16 vCPUs (AMD EPYC, Intel Xeon).", "r²SCAN optical spectrum in VASP, 4 runs (98 to 100 atoms): 381 to 942 s each on 16 vCPUs (AMD EPYC)."]}